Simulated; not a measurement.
{"formula": "CoIr2Al4", "space_group": "R-3m", "property": "magnetic moments under pressure", "method": {"name": "r²SCAN, from cells of slightly less and more volume with the shape and atoms relaxed, at 0 K", "program": "dft", "known_error": "In our tests of r²SCAN on three strongly magnetic metals, the net moment's fall with pressure was within 12% of the measured one in two of them, but three times too small in YFe₂, and in 29 crystals whose d ln m/d ln V was 1 or more, another meta-GGA found no magnetic order in half, and typically differed by a factor of two in the rest."}, "notes": ["The values leave out spin–orbit coupling.", "The remaining notes are on the crystal's structure and ground state.", "r²SCAN puts the magnetic metals Cr, Fe and Co too low in energy beside many of their compounds, so one that has been made can seem unstable, most of all where that element is among its competing phases.", "r²SCAN can give a metal moments that are too large, or that the real one lacks, and can choose the wrong order."], "values": {"log_moment_slope_with_log_volume": 2.9, "hydrostatic_bulk_modulus_GPa": 173}, "structure": {"cell": {"a": 4.173, "c": 20.022}, "sites": [["Co", "3a", 0, 0, 0], ["Ir", "6c", 0, 0, 0.254], ["Al", "6c", 0, 0, 0.1284], ["Al", "6c", 0, 0, 0.3818]], "relaxed_in": "r²SCAN", "starting_structure": "a calculated one from the Alexandria database"}, "ground_state": {"method": "r²SCAN", "program": "dft", "energy_above_hull_meV_per_atom": 53, "magnetic_order": "ferromagnetic"}, "notes_on_the_results": {"notes": ["With 2% less and more volume (steps of 0.02 in ln V), and the shape and atoms relaxed, in the same magnetic order, the pressure changes by +3.62 and −3.32 GPa, which is a bulk modulus of 173 GPa. Each 1% of volume changes a by 0.31% and c by 0.39%.", "The integral of the spin density's size, which is 0.23 μB per atom, changes by −6.01% when squeezed and by +5.58% when stretched, so d ln m/d ln V is 2.90. The net moment changes by −0.042 and +0.040 μB per formula unit."]}, "run_times": {"this_property": ["r²SCAN relaxation in a fixed cell, 5 runs (7 atoms, 864 k-points, spin-polarised): from 11 s (2 steps) to 38 s (4 steps) on 16 vCPUs, summing to 89 s."]}}